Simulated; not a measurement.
{"material": "amorphous Si₃₇Ti₃₂Nb₃₁ oxide", "nominal_atomic_percent": {"Nb": 9.83, "O": 68.3, "Si": 11.73, "Ti": 10.14}, "how_its_cells_were_made": "The learned potential PET-MAD-S 1.6 cooled 6 melts of about 101 atoms (starting temperature 3600 to 4300 K) at 80 to 94 K/ps, with its pressure corrected to DFT's, to 45% of their starting temperature, and then to 300 K in a few ps. VASP, in r²SCAN+rVV10 without spin, then relaxed each glass's atoms and volume at 0 K. Springs kept the hot anions from pairing. So fast a quench leaves more disorder than a real glass has, and the composition may really crystallise or unmix.", "cell": "Number 2 of 6. One cell's values scatter about the glass's.", "atoms_in_the_cell": {"Nb": 10, "O": 69, "Si": 12, "Ti": 10}, "structure": {"method": "A learned potential's quench, last relaxed in r²SCAN+rVV10 by our DFT code.", "cubic_cell_side_angstrom": 11.049, "positions_angstrom": {"Nb": [[6.21, 7.12, 2.78], [9.11, 0.87, 10.44], [10.91, 8.99, 9.16], [0.15, 8.72, 3.85], [1.21, 4.69, 1.76], [5.1, 0.64, 6.66], [2.2, 0.22, 9.07], [7.45, 5.41, 9.91], [7.65, 9.89, 4.67], [4.08, 2.15, 0.9]], "O": [[3.94, 1.16, 2.56], [1.43, 9.95, 10.52], [6.27, 5.39, 3.25], [7.61, 4.05, 8.55], [3.9, 3.37, 10.42], [10.92, 5.85, 7.0], [10.38, 8.53, 2.25], [5.97, 2.14, 7.46], [5.66, 7.44, 7.27], [5.62, 5.49, 9.9], [7.03, 3.69, 4.94], [9.87, 8.34, 10.67], [7.92, 10.61, 0.26], [1.15, 10.19, 8.06], [10.43, 7.64, 5.06], [3.61, 9.8, 3.98], [5.42, 9.17, 10.65], [3.17, 0.49, 10.94], [1.2, 1.76, 9.19], [3.44, 7.83, 5.77], [4.76, 3.84, 1.65], [4.04, 3.69, 4.42], [5.67, 1.24, 0.55], [9.7, 3.44, 5.12], [2.73, 5.98, 8.0], [1.91, 2.03, 4.21], [7.24, 4.14, 0.28], [7.97, 7.33, 1.99], [1.15, 7.57, 9.34], [2.07, 2.7, 1.38], [8.52, 2.09, 7.06], [1.02, 10.48, 4.47], [2.63, 5.34, 0.78], [9.86, 10.72, 9.28], [10.85, 3.19, 7.51], [1.68, 4.57, 3.57], [4.97, 9.81, 6.65], [8.6, 5.78, 5.26], [2.02, 3.95, 6.12], [5.23, 7.02, 1.08], [10.66, 1.14, 5.96], [7.49, 7.34, 10.48], [10.79, 0.83, 0.46], [6.42, 2.16, 2.93], [8.48, 1.98, 1.13], [3.4, 8.54, 8.26], [9.63, 10.16, 4.56], [7.61, 1.51, 9.41], [10.49, 1.24, 3.25], [6.54, 8.48, 4.09], [6.85, 0.13, 5.68], [0.02, 6.11, 1.66], [8.66, 4.37, 2.91], [8.0, 8.45, 6.17], [1.72, 10.99, 2.05], [1.83, 7.91, 3.68], [4.36, 7.3, 3.39], [3.32, 9.05, 1.09], [10.78, 3.42, 1.44], [3.72, 0.59, 8.07], [4.08, 1.09, 5.28], [10.12, 8.31, 7.73], [0.99, 4.36, 9.29], [9.2, 5.5, 0.07], [7.43, 10.68, 2.98], [8.07, 6.65, 7.96], [7.23, 9.21, 8.54], [9.87, 2.74, 9.96], [3.59, 7.1, 10.31]], "Si": [[3.35, 8.22, 4.19], [2.38, 10.33, 0.73], [7.19, 7.95, 7.5], [4.38, 8.12, 0.25], [2.67, 7.26, 8.97], [7.4, 2.5, 8.15], [2.43, 3.52, 4.61], [10.73, 0.37, 4.57], [9.91, 2.49, 6.4], [4.36, 8.37, 6.97], [0.14, 3.01, 9.12], [8.47, 4.34, 4.55]], "Ti": [[9.48, 6.83, 6.49], [4.33, 4.92, 0.14], [0.51, 1.64, 1.79], [5.69, 3.66, 3.68], [1.31, 4.92, 7.51], [7.21, 9.09, 10.33], [2.9, 0.43, 3.81], [8.86, 3.9, 1.18], [9.57, 7.19, 1.02], [7.07, 0.98, 1.76]]}}, "density": {"method": "The volume that VASP's r²SCAN+rVV10 gave after the learned potential's quench.", "known_error": "It was 4% from the measured density (root mean square) in 45 oxide glasses and dense films.", "g_per_cm3": 3.51}, "thermal_conductivity": {"method": "Calculated by the harmonic theory of Allen and Feldman, in r²SCAN+rVV10 without spin, by our plane-wave PAW DFT code. That relaxed the cell's atoms again at its volume, to 0.003 eV/Å, and found its force constants by perturbation theory, at 500 eV and Γ. They were interpolated to 4×4×4 wavevectors, with the long-ranged forces of the Born charges. A mode's diffusivity sums its couplings to the others by the heat flux, and we gave that sum's delta function a Gaussian's standard deviation of 1.2 meV, which is four spacings of the lower half of the modes. The modes have Bose–Einstein statistics, and the structure is frozen at every temperature. Anharmonicity, the long free paths of sound waves, any electrons' heat and a film's interfaces are left out.", "known_error": "It usually reads low, and it failed its check on films. For about 55 bulk oxide glasses at room temperature, it gave a median 0.8 of the measured value, and 0.65 to 1.1 for eight in ten. About a quarter of those were measured as diffusivities, which we multiplied by our own heat capacities. For 19 oxide and nitride films the median was 0.8 too, but that range was 0.5 to 1.6, and it predicted the changes between one laboratory's films no better than assuming none. In–Zn and In–Ga–Zn oxides read 0.45 to 0.75, and no oxide of Hf or Zr could be checked. Other temperatures are nearly unchecked, and the cold values can be much lower still, as Si₃N₄'s was at 100 K.", "at_300_k_w_per_m_k": 0.928, "along_x_y_and_z_at_300_k_w_per_m_k": [1.03, 0.885, 0.869], "by_temperature_w_per_m_k": {"100 K": 0.471, "150 K": 0.649, "200 K": 0.772, "250 K": 0.862, "300 K": 0.928, "400 K": 1.02, "500 K": 1.07, "600 K": 1.11}}, "dielectric_response": {"method": "Perturbation theory in r²SCAN+rVV10 by our DFT code, on a shifted 2×2×2 mesh, with the ions' part from the harmonic modes at Γ. One soft mode can dominate that part in a cell.", "known_error": "These weren't themselves checked against measurements. In 356 oxide cells both constants were a median 2% above those of a method in VASP, whose static constant erred by about 25% against measured oxides. That one was 1.6 to 1.8 times too high for five of nine films with much La or Zr, and only 0.4 to 0.6 of the four highest measured constants, those of Nb₂O₅, SrTa₂O₆, LaLuO₃ and a bismuth borate.", "electronic_dielectric_constant": 3.85, "static_dielectric_constant": 15.5, "mean_born_charges_e": {"Nb": 5.91, "O": -2.25, "Si": 3.8, "Ti": 5.03}}, "run_times": ["r²SCAN+rVV10 relaxation, perturbation theory with a field and Allen–Feldman sums in our DFT code (101 atoms): 475 s on 16 vCPUs (AMD EPYC)."]}